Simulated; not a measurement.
{"material": "amorphous SiO₂/largely crystalline HfO₂ with an oxide layer of 75% In and 25% Sr", "family": "dipole layers between amorphous silica and largely crystalline hafnia", "design": {"dopant": "In", "codopant": "Sr", "share": 25}, "added_cations_1e14_per_cm2": {"In": 5.44, "Sr": 1.81}, "method": "Learned potentials made this structure. NEP89 quenched the two films, and PET-MAD relaxed them, and then, with every mass set to 25 u, melted the middle of the stack at 5000 K, held it at 3200 K for 4.5 ps, cooled it to 1400 K in 9 ps and then to 100 K, and relaxed it. r²SCAN at 500 eV (PAW, Γ point, dipole correction) then relaxed it for up to 12 steps, towards 0.12 eV/Å. Atoms tagged 0 stayed where the potentials put them, and those tagged 2 moved as one body. The undoped stacks' and crystalline oxides' values were calculated beforehand in the DFT code, with the same PAW files. A threshold shift is the vacuum step of a blank, which is the same stack with a layer of HfO₂, less this stack's.", "check_against_measurements": "This method missed its check: for six elements, differences between mean shifts were 0.32 V off, where 0.25 was allowed and predicting no change gives 0.44. That supports a large change's direction, and not its size. The other quantities are unchecked. No measured shift was compared for In. Measured with Sr alone, in other stacks: the most negative of five caps of unknown dose (Kirsch et al., Applied Physics Letters, 2008), whose shifts were 0.25 to 0.6 V in size (Sivasubramani et al., VLSI Symposium 2007).", "limits": "There is no silicon channel, gate metal or fixed charge, and the layer was put at the interface by hand. The potentials have no explicit long-range electrostatics. PET-MAD's energies favour large dipoles more than r²SCAN's do, so it probably exaggerates differences between layers. The slab's free faces can set its gap. The melt's height is fixed by an assumed volume for each oxide, which the added thickness mostly repeats.", "note": "This is one small glass. Its step scatters from glass to glass by 0.6 to 1.2 V, depending on the layer, so only the mean of many is a prediction. A state's shares are as the DFT code divides it among the atoms, and another division would give other shares.", "zero_of_the_shifts": "The blank only adds HfO₂ to HfO₂, which should shift nothing, yet its vacuum step lies 0.26 ± 0.05 V from that of the stack with no layer, for an unknown cause. So the zero of these shifts is unsure by about that much, and those from the blank were mostly more negative than the measured ones.", "threshold_shift_of_all_cells_V": {"mean": -0.549, "standard_error": 0.076, "cells": 127, "mean_from_the_stack_with_no_layer": -0.278}, "r2SCAN": {"vacuum_step_hafnia_less_silica_eV": -0.566, "slab_gap_eV": 2.46, "highest_filled_state_shares": {"O": 0.95, "Si": 0.0, "Hf": 0.04, "In": 0.01, "Sr": 0.0}, "lowest_empty_state_shares": {"O": 0.53, "Si": 0.03, "Hf": 0.03, "In": 0.41, "Sr": 0.0}, "threshold_shift_V": -0.202, "largest_force_left_eV_per_angstrom": 0.04, "dopants": {"In": {"effective_coordination_number": 4.54, "oxygen_bond_angstrom": 2.119, "share_of_its_oxygens_on_Si": 0.4, "share_of_its_oxygens_on_Hf": 0.65}, "Sr": {"effective_coordination_number": 6.12, "oxygen_bond_angstrom": 2.586, "share_of_its_oxygens_on_Si": 0.47, "share_of_its_oxygens_on_Hf": 0.6}}, "Si_O_Si_bridges": 43, "oxygens_on_one_Si": 10, "O_O_bonds": 0}, "structure_from_the_learned_potentials": {"cell_angstrom": [10.5, 10.5, 29.0], "elements": "O Si Si O O Si Si O O Si O O O O O O Si Si O O O O O Si O O O O O Si O O Si Si Si O O O O O Si O Si O O Si O Si O O O O O O Si Si Si O Si O Si O O O O O Si Si Si O O O O O Hf O O O O O Hf O Hf O Hf O O O O Hf O O O O O Hf O Hf Hf O Hf O O Hf Hf O O O O Hf O O Hf O O Hf Hf O Hf Hf O Hf Hf O O O Hf O O O O Hf O Hf O O Hf Hf O O O O O O In O O O In O Sr In O Sr O O In O O O In In O", "tags": "1000100101101101111100110000111110100111001011001001100111001011001001112222122121212212112222211222212112121122122112121111112121122112221111111111111111111111111", "positions_angstrom": [[1.244, 3.042, 10.805], [0.858, 0.258, 6.498], [0.683, 7.931, 6.15], [0.767, 7.976, 7.781], [5.628, 9.508, 14.13], [5.648, 7.048, 6.405], [1.409, 3.101, 6.563], [4.446, 5.446, 12.404], [6.904, 7.275, 5.353], [3.095, 2.642, 14.606], [10.199, 9.506, 12.303], [8.52, 2.298, 8.026], [4.378, 1.653, 14.551], [5.454, 0.124, 11.699], [2.857, 6.079, 7.87], [3.251, 9.666, 12.753], [3.188, 5.434, 13.492], [4.816, 9.435, 12.699], [8.656, 7.654, 11.129], [1.948, 8.193, 9.744], [10.346, 3.455, 6.305], [1.143, 9.414, 5.616], [2.28, 2.474, 13.168], [9.245, 9.157, 11.056], [4.306, 6.373, 5.749], [8.108, 4.556, 6.804], [7.948, 8.412, 7.437], [8.141, 2.042, 5.553], [8.031, 10.225, 11.19], [7.726, 2.641, 9.38], [8.53, 5.085, 11.778], [3.024, 6.905, 14.119], [4.969, 6.6, 11.347], [8.178, 8.204, 5.817], [6.604, 0.067, 10.555], [1.36, 10.481, 8.021], [1.685, 6.778, 5.622], [3.65, 3.498, 9.878], [6.29, 9.46, 9.425], [3.716, 5.733, 17.537], [8.206, 0.493, 6.106], [6.148, 6.028, 7.553], [8.763, 3.496, 12.079], [6.993, 0.261, 7.201], [1.842, 4.955, 12.701], [9.904, 9.488, 13.907], [1.627, 2.932, 8.15], [8.802, 3.104, 6.629], [10.068, 9.49, 9.714], [5.395, 8.51, 7.134], [6.852, 3.969, 9.055], [8.766, 2.815, 10.594], [3.929, 6.718, 10.155], [9.749, 0.4, 6.62], [2.838, 5.842, 6.276], [2.114, 3.713, 9.57], [8.029, 6.212, 10.724], [6.416, 6.154, 10.815], [6.639, 9.308, 7.87], [1.596, 1.596, 5.93], [1.245, 3.466, 12.357], [2.412, 4.269, 5.99], [5.257, 8.005, 12.088], [6.605, 1.565, 9.922], [9.667, 7.594, 5.627], [8.064, 9.692, 5.112], [2.509, 6.64, 9.368], [0.899, 9.18, 8.872], [7.376, 5.182, 8.121], [8.378, 5.972, 9.146], [10.192, 3.327, 12.827], [1.632, 5.326, 9.801], [4.626, 6.574, 22.077], [4.296, 8.323, 23.888], [3.147, 10.074, 23.462], [7.104, 4.824, 23.842], [10.371, 4.759, 20.298], [9.549, 8.326, 23.885], [7.147, 10.077, 21.882], [9.482, 2.143, 15.403], [0.483, 1.324, 22.356], [3.259, 8.831, 19.172], [5.74, 4.823, 22.364], [0.622, 4.882, 15.803], [3.15, 3.073, 23.46], [1.852, 4.829, 23.838], [0.696, 10.434, 17.923], [7.153, 6.568, 21.88], [2.24, 2.369, 15.915], [1.721, 10.09, 19.573], [4.623, 3.074, 22.069], [4.622, 10.076, 22.078], [9.874, 6.577, 22.072], [1.851, 1.324, 23.828], [9.548, 4.829, 23.888], [4.841, 10.168, 19.561], [8.357, 2.034, 19.141], [8.403, 6.574, 23.465], [5.738, 1.326, 22.367], [9.546, 1.32, 23.884], [8.402, 3.075, 23.47], [0.543, 10.43, 14.582], [1.898, 3.078, 21.876], [1.704, 5.07, 17.6], [3.914, 2.965, 19.783], [7.153, 3.074, 21.884], [6.825, 10.096, 18.704], [9.874, 3.078, 22.08], [1.9, 6.355, 19.192], [10.067, 2.897, 19.585], [9.868, 10.074, 22.067], [7.107, 8.323, 23.834], [10.359, 6.683, 19.674], [1.898, 10.071, 21.875], [1.902, 6.573, 21.876], [6.616, 1.816, 18.09], [9.299, 3.95, 16.232], [4.292, 1.328, 23.888], [7.014, 8.066, 18.322], [3.15, 6.573, 23.463], [2.34, 3.574, 18.814], [4.812, 0.078, 15.889], [4.045, 6.638, 19.533], [7.426, 3.599, 17.012], [5.91, 6.422, 18.488], [3.184, 9.395, 15.73], [0.489, 4.828, 22.361], [8.714, 5.57, 15.261], [1.855, 8.326, 23.832], [5.164, 3.236, 18.191], [0.504, 8.547, 20.252], [8.401, 10.073, 23.464], [7.104, 1.328, 23.843], [10.166, 6.785, 15.98], [8.622, 7.722, 19.404], [4.294, 4.82, 23.883], [0.487, 8.327, 22.357], [5.736, 8.325, 22.364], [8.363, 9.792, 14.258], [5.651, 1.499, 20.155], [4.493, 4.87, 20.307], [0.385, 1.23, 20.266], [8.311, 7.88, 16.645], [5.519, 8.259, 20.147], [5.776, 4.928, 17.017], [10.46, 8.005, 14.324], [0.029, 3.134, 17.697], [5.565, 6.335, 15.435], [2.023, 8.824, 14.144], [1.607, 7.115, 16.516], [4.878, 2.836, 11.658], [0.648, 1.2, 16.359], [5.57, 8.721, 16.74], [8.895, 10.169, 19.876], [3.178, 0.952, 19.912], [4.7, 0.661, 17.758], [6.849, 7.978, 15.164], [3.595, 4.236, 14.549], [10.092, 5.863, 17.865], [6.699, 1.026, 16.134], [7.837, 1.343, 14.475], [3.75, 7.385, 16.193], [7.587, 2.74, 12.945]]}, "structure_after_r2SCAN": {"cell_angstrom": [10.5, 10.5, 29.0], "elements": "O Si Si O O Si Si O O Si O O O O O O Si Si O O O O O Si O O O O O Si O O Si Si Si O O O O O Si O Si O O Si O Si O O O O O O Si Si Si O Si O Si O O O O O Si Si Si O O O O O Hf O O O O O Hf O Hf O Hf O O O O Hf O O O O O Hf O Hf Hf O Hf O O Hf Hf O O O O Hf O O Hf O O Hf Hf O Hf Hf O Hf Hf O O O Hf O O O O Hf O Hf O O Hf Hf O O O O O O In O O O In O Sr In O Sr O O In O O O In In O", "tags": "1000100101101101111100110000111110100111001011001001100111001011001001112222122121212212112222211222212112121122122112121111112121122112221111111111111111111111111", "positions_angstrom": [[1.177, 3.081, 10.79], [0.858, 0.258, 6.498], [0.683, 7.931, 6.15], [0.767, 7.976, 7.781], [5.584, 9.628, 14.133], [5.648, 7.048, 6.405], [1.409, 3.101, 6.563], [4.376, 5.53, 12.396], [6.904, 7.275, 5.353], [3.053, 2.774, 14.585], [10.189, 9.677, 12.258], [8.52, 2.298, 8.026], [4.365, 1.825, 14.479], [5.422, 0.164, 11.678], [2.857, 6.079, 7.87], [3.205, 9.756, 12.74], [3.096, 5.551, 13.463], [4.77, 9.508, 12.714], [8.683, 7.708, 11.134], [1.942, 8.194, 9.743], [10.346, 3.455, 6.305], [1.143, 9.414, 5.616], [2.233, 2.564, 13.156], [9.242, 9.224, 11.044], [4.306, 6.373, 5.749], [8.108, 4.556, 6.804], [7.948, 8.412, 7.437], [8.141, 2.042, 5.553], [8.0, 10.254, 11.148], [7.71, 2.637, 9.377], [8.563, 5.144, 11.727], [2.917, 7.028, 14.069], [4.95, 6.665, 11.357], [8.178, 8.204, 5.817], [6.566, 0.082, 10.537], [1.36, 10.481, 8.021], [1.685, 6.778, 5.622], [3.616, 3.482, 9.928], [6.266, 9.458, 9.417], [3.606, 6.071, 17.575], [8.206, 0.493, 6.106], [6.148, 6.028, 7.553], [8.728, 3.558, 12.048], [6.993, 0.261, 7.201], [1.767, 5.032, 12.659], [9.859, 9.754, 13.858], [1.627, 2.932, 8.15], [8.802, 3.104, 6.629], [10.059, 9.5, 9.685], [5.395, 8.51, 7.134], [6.852, 3.969, 9.055], [8.74, 2.823, 10.592], [3.95, 6.747, 10.123], [9.749, 0.4, 6.62], [2.838, 5.842, 6.276], [2.094, 3.718, 9.577], [8.027, 6.283, 10.716], [6.418, 6.235, 10.858], [6.639, 9.308, 7.87], [1.596, 1.596, 5.93], [1.191, 3.531, 12.336], [2.412, 4.269, 5.99], [5.201, 8.071, 12.102], [6.579, 1.568, 9.882], [9.667, 7.594, 5.627], [8.064, 9.692, 5.112], [2.517, 6.647, 9.367], [0.899, 9.18, 8.872], [7.376, 5.182, 8.121], [8.352, 6.013, 9.136], [10.142, 3.368, 12.819], [1.634, 5.339, 9.788], [4.62, 7.028, 22.092], [4.29, 8.777, 23.903], [3.141, 10.528, 23.477], [7.099, 5.278, 23.857], [10.31, 5.204, 20.309], [9.543, 8.78, 23.9], [7.141, 10.531, 21.898], [9.368, 2.416, 15.421], [0.478, 1.778, 22.371], [3.191, 9.247, 19.233], [5.734, 5.277, 22.379], [0.476, 5.209, 15.82], [3.144, 3.527, 23.475], [1.846, 5.283, 23.853], [0.578, 10.796, 17.948], [7.147, 7.022, 21.896], [2.222, 2.478, 15.904], [1.661, 10.524, 19.582], [4.617, 3.528, 22.084], [4.616, 10.53, 22.093], [9.869, 7.031, 22.088], [1.845, 1.778, 23.843], [9.542, 5.283, 23.904], [4.776, 10.583, 19.611], [8.289, 2.446, 19.164], [8.397, 7.028, 23.48], [5.732, 1.78, 22.382], [9.54, 1.774, 23.899], [8.396, 3.529, 23.486], [0.504, 10.677, 14.542], [1.892, 3.532, 21.891], [1.563, 5.445, 17.639], [3.793, 3.39, 19.845], [7.148, 3.528, 21.899], [6.763, 10.497, 18.733], [9.868, 3.532, 22.095], [1.816, 6.793, 19.186], [10.001, 3.333, 19.61], [9.862, 10.528, 22.082], [7.101, 8.777, 23.849], [10.298, 7.13, 19.7], [1.892, 10.525, 21.89], [1.896, 7.027, 21.891], [6.537, 2.173, 18.13], [9.177, 4.242, 16.214], [4.286, 1.782, 23.903], [6.921, 8.462, 18.362], [3.144, 7.027, 23.478], [2.194, 3.975, 18.885], [4.777, 0.3, 15.925], [3.939, 7.057, 19.547], [7.318, 3.924, 17.036], [5.82, 6.798, 18.52], [3.146, 9.616, 15.695], [0.483, 5.282, 22.376], [8.554, 5.903, 15.281], [1.849, 8.78, 23.848], [5.043, 3.578, 18.241], [0.449, 8.997, 20.272], [8.396, 10.527, 23.479], [7.098, 1.782, 23.858], [10.038, 7.107, 15.99], [8.57, 8.16, 19.39], [4.289, 5.274, 23.898], [0.482, 8.781, 22.372], [5.73, 8.779, 22.379], [8.329, 10.082, 14.194], [5.589, 1.919, 20.167], [4.346, 5.306, 20.335], [0.339, 1.675, 20.272], [8.253, 8.229, 16.658], [5.48, 8.678, 20.151], [5.659, 5.251, 17.106], [10.362, 8.259, 14.3], [-0.088, 3.558, 17.71], [5.45, 6.548, 15.447], [1.946, 8.984, 14.151], [1.519, 7.435, 16.449], [4.823, 2.824, 11.747], [0.538, 1.445, 16.303], [5.548, 8.996, 16.744], [8.853, 10.589, 19.896], [3.114, 1.382, 19.924], [4.618, 0.959, 17.759], [6.796, 8.112, 15.192], [3.496, 4.373, 14.536], [10.032, 6.301, 17.898], [6.622, 1.311, 16.167], [7.735, 1.562, 14.497], [3.674, 7.612, 16.14], [7.504, 2.892, 12.909]]}, "run_times": ["melt and quench of 2 cells with the learned potential PET-MAD, 64 runs (163 atoms): 2,027 to 4,912 s each on 4 vCPUs (AMD EPYC, Intel Xeon).", "r²SCAN relaxation, 127 runs (163 atoms): 136 to 1,043 s each on 16 vCPUs (AMD EPYC, Intel Xeon).", "HSE06 single point, 4 runs (163 atoms): 420 to 833 s each on 16 vCPUs (AMD EPYC, Intel Xeon)."]}